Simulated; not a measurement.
{"series": "Permittivity and gap: rock-salt SrO with n times 1 Ba for Sr, with its cations in a quasi-random order, stress-free", "what_changes": "the share", "about": "These values are gathered from the members' own records, and the series may have further members that aren't given here. A pair of members is compared in the methods that have both. The methods disagree on it if two put it in opposite orders, each by more than any stated margin, and it's otherwise too close to tell if one is within that margin. Signs are counted likewise. A percentage is null where the mean size is within the margin. Agreement between methods doesn't show that they're right.", "quantities": [{"quantity": "1000 over the mean static permittivity", "methods_and_checks": [{"for": ["n = 0"], "about": "DFT in VASP at 0 K, in small ordered cells, from structures that the learned potential PET-MAD proposed. Each functional has its own relaxations. Of the checks against measurements that bear on such cells, r²SCAN+rVV10 passed 2 and missed none, as the members' records say."}, {"for": ["n = 1 in 16 formula units, Sr₁₅BaO₁₆", "n = 2 in 16 formula units, Sr₁₄Ba₂O₁₆", "n = 4 in 16 formula units, Sr₁₂Ba₄O₁₆", "n = 8 in 16 formula units, Sr₈Ba₈O₁₆"], "about": "DFT in VASP at 0 K, in small ordered cells, from structures that the learned potential PET-MAD proposed. Each functional has its own relaxations. Of the checks against measurements that bear on such cells, r²SCAN+rVV10 passed 2 and missed 1, as the members' records say. It missed the check of changes with doping and alloying. A doped cell is one arrangement in one shape of cell, either of which can decide the sign of a change."}], "members": [{"member": "n = 0", "r²SCAN+rVV10": 58.7, "PBEsol": 50.9, "LDA": 54.1}, {"member": "n = 1 in 16 formula units, Sr₁₅BaO₁₆", "r²SCAN+rVV10": 53.9, "PBEsol": 46.1, "LDA": 48.9}, {"member": "n = 2 in 16 formula units, Sr₁₄Ba₂O₁₆", "r²SCAN+rVV10": 49.6, "PBEsol": 41.7, "LDA": 44.2}, {"member": "n = 4 in 16 formula units, Sr₁₂Ba₄O₁₆", "note": "As the cell repeats, its added Ba atoms form endless rows of sites under 4 Å apart.", "r²SCAN+rVV10": 40.8, "PBEsol": 32.4, "LDA": 33.6}, {"member": "n = 8 in 16 formula units, Sr₈Ba₈O₁₆", "note": "As the cell repeats, its added Ba atoms form an endless network of sites under 4 Å apart. By formal charges, its ions' shifts give a polarisation in µC/cm² of 0.5 in r²SCAN+rVV10, 0.8 in PBEsol and 1.1 in the LDA. Its own record lists a doubt.", "r²SCAN+rVV10": 26.4, "PBEsol": 16.2, "LDA": 15.7}], "agreement": {"margin": 0.6, "all methods": {"on_each_member's_sign": {"agree": 5, "disagree": 0}, "on_each_pair's_order": {"agree": 10, "disagree": 0}}, "PBEsol against r²SCAN+rVV10": {"on_each_member's_sign": {"agree": 5, "disagree": 0}, "on_each_pair's_order": {"agree": 10, "disagree": 0}, "mean_difference": -8.42, "mean_absolute_difference_as_percent_of_the_mean_size": 18.4, "mean_absolute_difference_in_changes_between_members_as_percent_of_their_mean_size": 6.9}, "LDA against r²SCAN+rVV10": {"on_each_member's_sign": {"agree": 5, "disagree": 0}, "on_each_pair's_order": {"agree": 10, "disagree": 0}, "mean_difference": -6.58, "mean_absolute_difference_as_percent_of_the_mean_size": 14.3, "mean_absolute_difference_in_changes_between_members_as_percent_of_their_mean_size": 18.5}}}, {"quantity": "the permittivity between fields of ±1 MV/cm along the most polarisable axis", "methods_and_checks": [{"for": ["n = 0"], "about": "DFT in VASP at 0 K, in small ordered cells, from structures that the learned potential PET-MAD proposed. Each functional has its own relaxations. For such cells it has no check against measurements."}, {"for": ["n = 1 in 16 formula units, Sr₁₅BaO₁₆", "n = 2 in 16 formula units, Sr₁₄Ba₂O₁₆", "n = 4 in 16 formula units, Sr₁₂Ba₄O₁₆", "n = 8 in 16 formula units, Sr₈Ba₈O₁₆"], "about": "DFT in VASP at 0 K, in small ordered cells, from structures that the learned potential PET-MAD proposed. Each functional has its own relaxations. For such cells it has no check against measurements. A doped cell is one arrangement in one shape of cell, either of which can decide the sign of a change."}], "members": [{"member": "n = 0", "r²SCAN+rVV10": 16.9, "PBEsol": 19.6, "LDA": 18.7}, {"member": "n = 1 in 16 formula units, Sr₁₅BaO₁₆", "r²SCAN+rVV10": 18.5, "PBEsol": 21.6, "LDA": 20.5}, {"member": "n = 2 in 16 formula units, Sr₁₄Ba₂O₁₆", "r²SCAN+rVV10": 20.4, "PBEsol": 24.2, "LDA": 23.0}, {"member": "n = 4 in 16 formula units, Sr₁₂Ba₄O₁₆", "note": "As the cell repeats, its added Ba atoms form endless rows of sites under 4 Å apart.", "r²SCAN+rVV10": 25.3, "PBEsol": 32.4, "LDA": 31.7}, {"member": "n = 8 in 16 formula units, Sr₈Ba₈O₁₆", "note": "As the cell repeats, its added Ba atoms form an endless network of sites under 4 Å apart. Its own record lists a doubt.", "r²SCAN+rVV10": 40.9, "PBEsol": 62.9, "LDA": 64.4}], "agreement": {"margin": 1.2, "all methods": {"on_each_member's_sign": {"agree": 5, "disagree": 0}, "on_each_pair's_order": {"agree": 10, "disagree": 0}}, "PBEsol against r²SCAN+rVV10": {"on_each_member's_sign": {"agree": 5, "disagree": 0}, "on_each_pair's_order": {"agree": 10, "disagree": 0}, "mean_difference": 7.74, "mean_absolute_difference_as_percent_of_the_mean_size": 31.7, "mean_absolute_difference_in_changes_between_members_as_percent_of_their_mean_size": 77.7}, "LDA against r²SCAN+rVV10": {"on_each_member's_sign": {"agree": 5, "disagree": 0}, "on_each_pair's_order": {"agree": 10, "disagree": 0}, "mean_difference": 7.26, "mean_absolute_difference_as_percent_of_the_mean_size": 29.8, "mean_absolute_difference_in_changes_between_members_as_percent_of_their_mean_size": 87.2}}}, {"quantity": "the gap, in eV", "methods_and_checks": [{"for": ["n = 0"], "about": "DFT in VASP at 0 K, in small ordered cells, from structures that the learned potential PET-MAD proposed. Each functional has its own relaxations, but for the hybrids and any G₀W₀, which are on the r²SCAN+rVV10 structures. Of the checks against measurements that bear on such cells, HSE06 passed 1 and missed none, as the members' records say."}, {"for": ["n = 1 in 16 formula units, Sr₁₅BaO₁₆", "n = 2 in 16 formula units, Sr₁₄Ba₂O₁₆", "n = 4 in 16 formula units, Sr₁₂Ba₄O₁₆", "n = 8 in 16 formula units, Sr₈Ba₈O₁₆"], "about": "DFT in VASP at 0 K, in small ordered cells, from structures that the learned potential PET-MAD proposed. Each functional has its own relaxations, but for the hybrids and any G₀W₀, which are on the r²SCAN+rVV10 structures. Of the checks against measurements that bear on such cells, HSE06 passed 1 and missed none, as the members' records say. A doped cell is one arrangement in one shape of cell, either of which can decide the sign of a change."}], "members": [{"member": "n = 0", "r²SCAN+rVV10": 3.75, "PBEsol": 3.19, "LDA": 3.11, "HSE06": 4.81, "dielectric-dependent hybrid": 5.62, "G₀W₀": 5.32}, {"member": "n = 1 in 16 formula units, Sr₁₅BaO₁₆", "r²SCAN+rVV10": 3.48, "PBEsol": 2.94, "LDA": 2.8, "HSE06": 4.57, "dielectric-dependent hybrid": 5.36}, {"member": "n = 2 in 16 formula units, Sr₁₄Ba₂O₁₆", "r²SCAN+rVV10": 3.36, "PBEsol": 2.83, "LDA": 2.69, "HSE06": 4.44, "dielectric-dependent hybrid": 5.21}, {"member": "n = 4 in 16 formula units, Sr₁₂Ba₄O₁₆", "note": "As the cell repeats, its added Ba atoms form endless rows of sites under 4 Å apart.", "r²SCAN+rVV10": 2.89, "PBEsol": 2.38, "LDA": 2.22, "HSE06": 3.97, "dielectric-dependent hybrid": 4.7}, {"member": "n = 8 in 16 formula units, Sr₈Ba₈O₁₆", "note": "As the cell repeats, its added Ba atoms form an endless network of sites under 4 Å apart. Its own record lists a doubt.", "r²SCAN+rVV10": 2.61, "PBEsol": 2.14, "LDA": 1.99, "HSE06": 3.67, "dielectric-dependent hybrid": 4.34}], "agreement": {"margin": 0.02, "all methods": {"on_each_member's_sign": {"agree": 5, "disagree": 0}, "on_each_pair's_order": {"agree": 10, "disagree": 0}}, "PBEsol against r²SCAN+rVV10": {"on_each_member's_sign": {"agree": 5, "disagree": 0}, "on_each_pair's_order": {"agree": 10, "disagree": 0}, "mean_difference": -0.522, "mean_absolute_difference_as_percent_of_the_mean_size": 16.2, "mean_absolute_difference_in_changes_between_members_as_percent_of_their_mean_size": 7.3}, "LDA against r²SCAN+rVV10": {"on_each_member's_sign": {"agree": 5, "disagree": 0}, "on_each_pair's_order": {"agree": 10, "disagree": 0}, "mean_difference": -0.656, "mean_absolute_difference_as_percent_of_the_mean_size": 20.4, "mean_absolute_difference_in_changes_between_members_as_percent_of_their_mean_size": 5.2}, "HSE06 against r²SCAN+rVV10": {"on_each_member's_sign": {"agree": 5, "disagree": 0}, "on_each_pair's_order": {"agree": 10, "disagree": 0}, "mean_difference": 1.07, "mean_absolute_difference_as_percent_of_the_mean_size": 33.4, "mean_absolute_difference_in_changes_between_members_as_percent_of_their_mean_size": 2.8}, "dielectric-dependent hybrid against r²SCAN+rVV10": {"on_each_member's_sign": {"agree": 5, "disagree": 0}, "on_each_pair's_order": {"agree": 10, "disagree": 0}, "mean_difference": 1.83, "mean_absolute_difference_as_percent_of_the_mean_size": 56.8, "mean_absolute_difference_in_changes_between_members_as_percent_of_their_mean_size": 12.5}}}]}